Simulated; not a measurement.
{"formula": "Cs2Li2HfSe4", "space_group": "C222", "property": "relaxed structure and formation energy", "method": {"name": "r²SCAN+rVV10", "program": "dft", "known_error": "On compounds with a large volume per atom in our tests, it missed measured formation enthalpies by 0.06 eV per atom and volumes by 1.7% on average. Its competing phases and elements may have used any of our builds. Put on one zero, their energies agreed within 0.13 meV per atom in nine of ten, but about one magnetic run in fifty ended in another state."}, "notes": ["A learned potential took the relaxation's first steps, and DFT finished it. No distortion of lower symmetry was looked for, except any that an order of spins or orbitals brings, so the crystal may be unstable against one.", "The values with spin–orbit coupling rest on a further run, with no atom moved. All the others leave it out.", "The hull is built from a list of measured and predicted phases of these elements, in the same method. Most of those were relaxed by a learned potential and then loosely by DFT, which in a few left the potential's cell as it was.", "In our tests the cohesive energies of 22 transition metals missed by 0.4 eV per atom on average, and a compound carries its elements' errors in proportion.", "A label such as Li1 counts that element's sites, in the structure's order.", "The formation energy is relative to bcc Cs, bcc Li, hcp Hf and trigonal Se.", "Our list of phases has no other structure of this formula, so none was compared.", "The gap in r²SCAN+rVV10 is typically 20 to 30% too narrow, by our tests."], "values": {"formation_energy_eV_per_atom": -1.54, "energy_above_hull_meV_per_atom": 16, "cohesive_energy_eV_per_atom": 4.02, "band_gap_eV": 2.94, "gap_is_direct": false, "least_direct_gap_eV": 3.21, "density_g_per_cm3": 4.6, "volume_Å3_per_atom": 31.01, "magnetic_order": "none", "formation_energy_with_spin_orbit_eV_per_atom": -1.54, "band_gap_with_spin_orbit_eV": 2.92, "least_direct_gap_with_spin_orbit_eV": 3.19, "dimensions_of_bonding": 3, "is_polar": false, "nearest_neighbours_Å": {"Hf–Se": 2.49, "Li–Se": 2.62, "Cs–Se": 3.73}, "neighbours": {"Cs": "8 Se at 3.73 to 3.90 Å [CsSe₈ cube]", "Li1": "4 Se at 2.62 Å and 2 Hf at 3.15 Å [LiSe₄ tetrahedron, angles 100 to 116°]", "Li2": "4 Se at 2.63 Å and 2 Hf at 3.15 Å [LiSe₄ tetrahedron, angles 100 to 117°]", "Hf": "4 Se at 2.49 Å and 4 Li at 3.15 Å [HfSe₄ tetrahedron]", "Se": "1 Hf at 2.49 Å, 2 Li at 2.62 and 2.63 Å and 4 Cs at 3.73 to 3.90 Å"}, "lowest_mixture_of_other_formulas": [{"formula": "Cs2HfSe3", "space_group": "Cmcm", "share_of_atoms": 0.667, "formation_energy_eV_per_atom": -1.623, "structure_is_by_analogy": true}, {"formula": "Li2Se", "space_group": "Fm-3m", "share_of_atoms": 0.333, "formation_energy_eV_per_atom": -1.42, "structure_is_from": "the Materials Project"}], "energy_above_that_mixture_meV_per_atom": 16}, "structure": {"cell": {"a": 6.3, "b": 14.085, "c": 6.292}, "sites": [["Cs", "4k", 0.25, 0.25, 0.269], ["Li", "2a", 0, 0, 0], ["Li", "2c", 0.5, 0, 0.5], ["Hf", "2b", 0, 0.5, 0], ["Se", "8l", 0.2341, 0.4021, 0.767]], "relaxed_in": "r²SCAN+rVV10", "before_relaxation": {"source": "a calculated one, made by putting other elements into a structure from the Materials Project or the Crystallography Open Database and relaxing it with the learned potential PET-OMat", "space_group": "C222", "cell": {"a": 6.394, "b": 14.635, "c": 6.384}, "sites": [["Cs", "4k", 0.25, 0.25, 0.2601], ["Li", "2a", 0, 0, 0], ["Li", "2c", 0.5, 0, 0.5], ["Hf", "2b", 0, 0.5, 0], ["Se", "8l", 0.2304, 0.4039, 0.77]]}}, "notes_on_the_results": {"notes": ["Through its 4 Se, each Li shares edges with 2 Hf, and corners with 4 Li (Li–Se–Li 116°). Through its 4 Se, Hf shares edges with 4 Li. That count leaves out Cs.", "No moments survive from a start with parallel spins.", "The band gap is indirect, from the zone-boundary point k = (0, 0, 0.5) to the zone-boundary point k = (0, 1, 0). The least direct gap lies at the zone-boundary point k = (0, 0, 0.5). Here k is in the reciprocal axes of the conventional cell."]}, "run_times": {"relaxation_and_ground_state": ["The learned potential PET-MAD, first guess at the structure, which DFT may not use (9 atoms): 20 s on 4 vCPUs (AMD EPYC).", "r²SCAN+rVV10 single point, 3 runs (9 atoms): from 18 s (36 k-points, spin-polarised) to 25 s (144 k-points) on 4 vCPUs (Intel Xeon), summing to 63 s.", "r²SCAN+rVV10 relaxation (9 atoms, 36 k-points, 4 steps): 12 s on 4 vCPUs (Intel Xeon 6975P-C).", "r²SCAN+rVV10 single point with band energies, 3 runs (9 atoms, 36 k-points): from 8 s (bands at 16 k-points) to 25 s (bands at 64 k-points) on 4 vCPUs, summing to 42 s.", "r²SCAN+rVV10+SOC single point with band energies (9 atoms, 36 k-points, bands at 11 k-points): 40 s on 4 vCPUs (AMD EPYC 9R14).", "Together these used 12 vCPU-minutes."]}}